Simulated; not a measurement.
{"formula": "Au", "space_group": "Fm-3m", "property": "sound speeds, the Debye temperature, and rough estimates of the thermal conductivity", "method": {"name": "Christoffel's equation for sound, starting from the crystal as relaxed in LAK", "program": "VASP 6.6.1", "run_in": "LAK", "by_quantity": ["Debye temperature, longitudinal speed of sound, transverse speed of sound: LAK, from the elastic constants"], "in_general": "The elastic constants, from strained cells in the ground state's own method, give the speeds and the Debye temperature. Cahill's model gives the conductivity of a glass, and Slack's formula a rough one for the crystal, with no scattering calculated and the anharmonicity guessed from Poisson's ratio. In our test on 51 measured crystals, with r²SCAN's elastic constants, Slack's was typically off by a factor of 2.6, either way. The ground state's own program gives the stresses. Our own scripts fit the elastic constants to them, and apply the published formulas."}, "values": {"longitudinal_sound_speed_of_a_polycrystal_in_km/s": 2.59, "shear_sound_speed_of_a_polycrystal_in_km/s": 0.84, "Debye_mean_of_the_sound_speeds_in_km/s": 0.95, "highest_sound_speed_in_any_direction_in_km/s": 2.65, "lowest_sound_speed_in_any_direction_in_km/s": 0.67, "acoustic_impedance_of_a_polycrystal_in_MRayl": 44.0, "Debye_temperature_from_the_elastic_constants_in_K": 105, "least_lattice_thermal_conductivity_at_300_K_by_Cahill's_model_in_W/(m_K)": 0.32, "lattice_thermal_conductivity_at_300_K_by_Slack's_formula_in_W/(m_K)": null}, "structure": {"cell": {"a": 4.254}, "sites": [["Au", "4a", 0, 0, 0]], "relaxed_in": "LAK", "starting_structure": "a measured one from the Crystallography Open Database"}, "notes_on_the_results": {"notes": ["Sound, from the elastic constants by VASP's LAK: in a polycrystal 2.59 km/s lengthwise and 0.84 in shear, from a bulk modulus of 97.8 GPa, a shear modulus of 11.9 GPa and a density of 17.00 g/cm³. Its acoustic impedance is 44.0 MRayl.", "The three waves' speeds in km/s are 2.52, 0.98 and 0.98 along a. Over all directions they range from 0.67 to 2.65.", "Debye temperature: 105 K, from a mean speed of 0.95 km/s, which is over the single crystal's directions and weights the slowest waves most.", "Cahill's model gives 0.32 W/(m K) at 300 K for the conductivity that its lattice would have as a glass, which is roughly the least that it could have.", "In LAK it is a metal, whose electrons carry and scatter heat, so Slack's estimate is left out."]}, "run_times": {"this_calculation": ["The learned potential PET-OMat, finite-difference Hessian to precondition DFT's relaxation, 2 runs (1 atom): 1 s each on 4 vCPUs (AMD EPYC).", "VASP, LAK relaxation in a fixed cell for the elastic constants, 2 runs (1 atom, 27×27×27 k-mesh, 1 step): 2.6 to 2.9 min each on 16 vCPUs (Intel Xeon).", "Together these used 87 vCPU-minutes."]}}